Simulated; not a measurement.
{"formula": "CrVO3", "space_group": "P1", "property": "orbital make-up of the electronic states", "method": {"name": "r²SCAN+U (U = 1 eV on Cr and 1 eV on V), with Löwdin's projections of the states", "program": "our DFT code", "known_error": "In our tests on eleven compounds of Cr to Ni, VASP's U, which acts on other orbitals than our DFT code's, gave the d states 1 to 9 points more of the valence edge, in one made the lowest empty state another band's, and moved the d states' centre up by up to 0.4 eV and the anion's p down by up to 0.6 in the five where those were compared, while another choice of orbitals often changes a share by 10 to 60% of itself."}, "notes": ["Our DFT code projects the states on free atoms' orbitals, made orthogonal by Löwdin's method, and our own script averages over energy, so counts and shares are approximate.", "A shell's centre is the mean energy of the middle 80% of its filled states, over all its element's atoms, and its marks are the means around their 10% and 90% points. Its count includes its share of the bonds, so a formally empty shell has one too.", "What a shell has below the lowest energy that is counted, as in the 2s bands of N, O and F, is left out, so its count can be short.", "Energies are from the valence-band top, and states are counted down to −12 eV. A shell may have gaps between its marks, so its centre is a mean and needn't be a level. Weight in a distant band can pull a mark far out, and the centre too.", "The U lowers the filled states of the shell that it acts on and raises the empty ones, so these figures depend on its size.", "The shares of the highest filled and the lowest empty state are means over any states that are degenerate with them. Those within 0.3 eV can differ, since a flatter band nearby can outweigh that state.", "The rest of the states lies in shells that aren't named, such as most elements' outer s, or in no orbital, as between the atoms. Most metals' empty p shells aren't projected on, so their neighbours' counts and shares take in part of that weight.", "The remaining notes are on the crystal's structure and ground state.", "In our tests on oxides, the gap in r²SCAN with a U missed measured ones by 0.5 eV on average, and was about as often too wide as too narrow.", "r²SCAN+U can choose the wrong magnetic order, or give one to a crystal that really has none."], "caution": "The crystal's structure or ground state is in some doubt; see the notes after the results.", "structure": {"cell": {"a": 5.01, "b": 5.405, "c": 8.647, "alpha": 105.05, "beta": 90.01, "gamma": 117.45}, "sites": [["Cr", "1a", 0, 0, 0], ["Cr", "1a", 0.0378, 0.0836, 0.348], ["Cr", "1a", 0.2909, 0.5869, 0.0986], ["Cr", "1a", 0.7918, 0.5848, 0.6015], ["V", "1a", 0.249, 0.491, 0.7481], ["V", "1a", 0.4911, 0.9882, 0.4987], ["V", "1a", 0.549, 0.0911, 0.8494], ["V", "1a", 0.7419, 0.4897, 0.2487], ["O", "1a", 0.1984, 0.7935, 0.297], ["O", "1a", 0.238, 0.7917, 0.6483], ["O", "1a", 0.2433, 0.7926, 0.9511], ["O", "1a", 0.2926, 0.2913, 0.2028], ["O", "1a", 0.295, 0.2969, 0.8993], ["O", "1a", 0.3358, 0.2959, 0.5481], ["O", "1a", 0.7103, 0.7925, 0.8001], ["O", "1a", 0.7406, 0.7941, 0.1471], ["O", "1a", 0.7437, 0.7927, 0.4539], ["O", "1a", 0.7985, 0.2932, 0.3985], ["O", "1a", 0.7907, 0.2887, 0.7013], ["O", "1a", 0.8404, 0.2917, 0.0485]], "relaxed_in": "r²SCAN+U (U = 1 eV on Cr and 1 eV on V)", "starting_structure": "a calculated one from the Materials Project"}, "values": {"filled_shells": {"Cr 3d": {"electrons_per_atom": 4.1, "centre_eV": -3.18, "lower_mark_eV": -6.4, "upper_mark_eV": -1.3}, "V 3d": {"electrons_per_atom": 3.1, "centre_eV": -2.48, "lower_mark_eV": -6.2, "upper_mark_eV": -0.2}, "O 2p": {"electrons_per_atom": 5.0, "centre_eV": -4.64, "lower_mark_eV": -6.6, "upper_mark_eV": -2.5}}, "shares_within_0.3_eV_of_the_valence_band_top_percent": {"V 3d": 72, "O 2p": 20, "Cr 3d": 6, "the rest": 2}, "shares_within_0.3_eV_of_the_conduction_band_bottom_percent": {"V 3d": 79, "O 2p": 10, "Cr 3d": 9, "the rest": 2}, "shares_of_the_highest_filled_state_percent": {"V 3d": 68, "O 2p": 25, "Cr 3d": 5, "the rest": 2}, "shares_of_the_lowest_empty_state_percent": {"V 3d": 78, "Cr 3d": 11, "O 2p": 9, "the rest": 2}}, "ground_state": {"method": "r²SCAN+U", "program": "our DFT code", "energy_above_hull_meV_per_atom": 9, "magnetic_order": "antiferromagnetic"}, "notes_on_the_results": {"notes": ["The remaining notes are on the crystal's structure and ground state.", "The electrons with a U may settle in several states, and this is the lowest that a search found in this cell."]}, "run_times": {"this_property": ["Our DFT code, r²SCAN+U single point with density of states (40 atoms, 108 k-points, 624-point k-mesh for the density of states, spin-polarised): 31 min on 16 vCPUs (Intel Xeon)."]}}